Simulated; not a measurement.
{"formula": "InSnSb", "space_group": "R3m", "property": "band gap", "method": {"name": "HSE06, without phonons or spin–orbit coupling, but for the values that name the coupling", "program": "dft", "known_error": "In our tests HSE06 closed several narrow gaps, of up to 0.3 eV, and an optical one of 0.75 eV. A zero can also be false where the real crystal has a lower symmetry."}, "structure": {"cell": {"a": 4.25, "c": 33.469}, "sites": [["In", "3a", 0, 0, 0], ["In", "3a", 0, 0, 0.1647], ["Sn", "3a", 0, 0, 0.2722], ["Sn", "3a", 0, 0, 0.7728], ["Sb", "3a", 0, 0, 0.3897], ["Sb", "3a", 0, 0, 0.5542]], "relaxed_in": "r²SCAN+rVV10", "starting_structure": "a calculated one from the Alexandria database"}, "values": {"band_gap_eV": 0.0, "band_gap_with_spin_orbit_eV": 0.0}, "ground_state": {"method": "r²SCAN+rVV10", "program": "dft", "energy_above_hull_meV_per_atom": 132, "band_gap_eV": 0.0, "band_gap_with_spin_orbit_eV": 0.0, "magnetic_order": "none"}, "notes_on_the_results": {"notes": ["When HSE06 is made self-consistent with spin–orbit coupling, there is still no gap."]}, "run_times": {"this_property": ["HSE06 single point with band energies (6 atoms, 100 k-points, bands at 6 k-points): 36 s on 16 vCPUs (AMD EPYC).", "r²SCAN+SOC single point with band energies (6 atoms, 169 k-points, with a search for the band edges over many further k-points): 28 s on 16 vCPUs (AMD EPYC).", "HSE06+SOC single point with band energies (6 atoms, 100 k-points, bands at 3 k-points): 4.8 min on 16 vCPUs (AMD EPYC).", "r²SCAN single point, 2 runs (6 atoms): 6 s (64 k-points) and 17 s (675 k-points) on 4 vCPUs (AMD EPYC).", "r²SCAN single point with band energies (6 atoms, 338 k-points, bands at 144 k-points): 28 s on 4 vCPUs (AMD EPYC).", "Together these used 97 vCPU-minutes."]}}